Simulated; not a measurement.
{"formula": "Sr", "space_group": "Fm-3m", "property": "sound speeds, the Debye temperature, and rough estimates of the thermal conductivity", "method": {"name": "Christoffel's equation for sound, starting from the crystal as relaxed in AM05", "program": "VASP 6.6.1", "run_in": "AM05", "by_quantity": ["Debye temperature, longitudinal speed of sound, transverse speed of sound: AM05, from the elastic constants"], "in_general": "The elastic constants, from strained cells in the ground state's own method, give the speeds and the Debye temperature. Cahill's model gives the conductivity of a glass, and Slack's formula a rough one for the crystal, with no scattering calculated and the anharmonicity guessed from Poisson's ratio. In our test on 51 measured crystals, with r²SCAN's elastic constants, Slack's was typically off by a factor of 2.6, either way. The ground state's own program gives the stresses. Our own scripts fit the elastic constants to them, and apply the published formulas."}, "values": {"longitudinal_sound_speed_of_a_polycrystal_in_km/s": 2.77, "shear_sound_speed_of_a_polycrystal_in_km/s": 1.59, "Debye_mean_of_the_sound_speeds_in_km/s": 1.65, "highest_sound_speed_in_any_direction_in_km/s": 3.34, "lowest_sound_speed_in_any_direction_in_km/s": 0.91, "acoustic_impedance_of_a_polycrystal_in_MRayl": 7.5, "Debye_temperature_from_the_elastic_constants_in_K": 130, "least_lattice_thermal_conductivity_at_300_K_by_Cahill's_model_in_W/(m_K)": 0.23, "lattice_thermal_conductivity_at_300_K_by_Slack's_formula_in_W/(m_K)": null}, "structure": {"cell": {"a": 5.978}, "sites": [["Sr", "4a", 0, 0, 0]], "relaxed_in": "AM05", "starting_structure": "a measured one from the Crystallography Open Database"}, "notes_on_the_results": {"notes": ["Sound, from the elastic constants by VASP's AM05: in a polycrystal 2.77 km/s lengthwise and 1.59 in shear, from a bulk modulus of 11.7 GPa, a shear modulus of 6.9 GPa and a density of 2.72 g/cm³. Its acoustic impedance is 7.5 MRayl.", "The three waves' speeds in km/s are 2.32, 2.27 and 2.27 along a. Over all directions they range from 0.91 to 3.34.", "Debye temperature: 130 K, from a mean speed of 1.65 km/s, which is over the single crystal's directions and weights the slowest waves most.", "Cahill's model gives 0.23 W/(m K) at 300 K for the conductivity that its lattice would have as a glass, which is roughly the least that it could have.", "In AM05 it is a metal, whose electrons carry and scatter heat, so Slack's estimate is left out."]}, "run_times": {"this_calculation": ["The learned potential PET-OMat, finite-difference Hessian to precondition DFT's relaxation, 2 runs (1 atom): 1 s each on 4 vCPUs (Intel Xeon).", "VASP, AM05 relaxation in a fixed cell for the elastic constants, 2 runs (1 atom, 19×19×19 k-mesh, 1 step): 43 to 49 s each on 16 vCPUs (Intel Xeon).", "Together these used 25 vCPU-minutes."]}}